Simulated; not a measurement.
{"molecule": "GaBr3(PMe3)", "what": "The cross section and rate for the ionisation of tribromo(trimethylphosphine)gallium by electrons, with its polarisability, in the gas", "formula": "C3H9Br3GaP", "ligands": {"PMe3": "trimethylphosphine"}, "about": "Each species is calculated as one molecule in vacuum, in its lowest form found. Molecules are chosen to fill series, and some have never been made.", "series": ["The ions of MBr3(PMe3), in the gas", "The ions of Ga(PMe3)X3, in the gas", "The ions of GaBr3L (L neutral), in the gas"], "method": {"structure": "The lowest form found of the neutral, a singlet, from starts that the learned potential OrbMol-v2 proposed. It was relaxed in ωB97X-D3(BJ), in PySCF.", "cross_section": "The binary-encounter-Bethe (BEB) model of Kim and Rudd (Phys. Rev. A 50, 3954), a formula with no fitted constant, on the binding and kinetic energies of Hartree–Fock orbitals from PySCF 2.15.1. Those are in def2-TZVP. The level with the largest share (94%) of the orbital that ωB97X-D3(BJ)'s ion lacks is moved to ωB97M-V's vertical ionisation energy, as is any that lies above that, and the others keep Hartree–Fock's energies, which are often too deep. The rates depend strongly on those levels, so they're rougher than the peak. It's the total over all the ions that a collision gives, but leaves out excitation followed by autoionisation. Orbitals of like energies are listed together. Atoms beyond Ne have that basis uncontracted, and SBKJC core potentials, after Huo and Kim (Chem. Phys. Lett. 319, 576). Ionisation from those cores is left out.", "on_G₀W₀'s_levels": "The same sum, on ωB97X-D3(BJ)'s orbitals in that basis, with their binding energies from PySCF's G₀W₀ (density-fitted, by analytic continuation), and with no level moved. Each estimates a band of the photoelectron spectrum, without spin–orbit coupling, though beyond about 20 eV a real band often breaks up into satellites. Levels that DFT puts deeper than 40 eV only keep DFT's energies, and are marked so. A level's make-up is Löwdin's, in the free atoms' orbitals.", "dipole_and_polarisability": "ωB97M-V without its VV10 term, in PySCF, with all electrons in x2c-TZVPPall and diffuse functions. The polarisability is the electronic part alone, from the dipole in small static fields."}, "checks_against_measurements": ["On 13 measured peak cross sections of main-group molecules (etchants, CO2 and halides of Si, Ga, Ge and Sn), BEB on Hartree–Fock's levels is off by a mean of 1.54 Å² (20.6%), and it misses the limits that were set beforehand (20% in values, 50% in their differences, and 85% of those with the right sign). Its mean signed error is -9.8%, and its largest is 3.71 Å². Its differences between related molecules are 38% off, and 10 of the 11 that are clearly not zero have the right sign. On those 13, BEB on G₀W₀'s levels is off by 22.7%, and misses the limits too. On 7 more (alcohols, oxides of nitrogen and C2H2), which are too few to judge, the two are off by 12.5% and 20.6%, or 16.1% and 19.5% with a rough value for SiMe4.", "The rates, and the cross sections away from the peak, aren't checked.", "On 240 measured photoelectron bands up to 20 eV, of 50 small closed-shell molecules with no metal (matched in order), G₀W₀ is off by a mean of 0.24 eV (1.6%) and at most 1.0 eV, which passes the limit of 3% that was set beforehand. On 58 measured first bands of closed shells, many with heavy atoms, G₀W₀ is off by a mean of 0.15 eV (1.3%) and at most 0.5 eV, which passes the limit of 3% that was set beforehand. Radicals' aren't checked.", "On 16 measured polarisabilities (of hydrides, halides, three metallocenes and OsO4), ωB97M-V is off by a mean of 0.31 Å³ (3.6%), which passes the limit of 6% that was set beforehand, as do its trends. It had no case like this one, so this counts as unchecked."], "vertical_ionisation_energy_eV": {"ωB97M-V": 9.5, "PBE0-D3(BJ)": 9.09, "r²SCAN-D4": 8.86, "B2GP-PLYP-D3(BJ)": 9.35}, "Hartree–Fock_orbitals_[binding_eV,kinetic_eV,electrons]": [[10.3, 24.0, 2, "moved to the ionisation energy"], [10.5, 18.6, 2], [10.7, 20.4, 4], [11.0, 19.3, 4], [12.4, 19.6, 6], [14.3, 29.0, 4], [15.7, 20.3, 2], [15.9, 27.7, 2], [16.5, 26.3, 4], [17.3, 24.2, 4], [17.9, 21.8, 2], [21.3, 23.4, 2], [26.9, 29.2, 4], [27.1, 24.7, 4], [27.6, 16.3, 2], [29.6, 24.8, 2], [33.1, 347.9, 10], [124.2, 166.7, 6], [180.1, 88.5, 2], [306.7, 435.9, 6]], "BEB_cross_section_Å²": {"10 eV": 0.0862, "12 eV": 1.32, "15 eV": 4.78, "20 eV": 10.8, "30 eV": 18.9, "50 eV": 25.0, "70 eV": 25.8, "100 eV": 24.6, "200 eV": 19.0, "500 eV": 11.0, "1000 eV": 6.67}, "its_peak": {"eV": 67, "Å²": 25.9}, "BEB_rate_coefficient_for_Maxwellian_electrons_m³_per_s": {"kT = 2 eV": {"value": 7.5e-16, "with_the_methods'_highest_and_lowest_ionisation_energies": [7.5e-16, 8.5e-16]}, "kT = 3 eV": {"value": 6.1e-15, "with_the_methods'_highest_and_lowest_ionisation_energies": [6.1e-15, 6.6e-15]}, "kT = 5 eV": {"value": 3.9e-14, "with_the_methods'_highest_and_lowest_ionisation_energies": [3.9e-14, 4e-14]}, "kT = 10 eV": {"value": 1.9e-13, "with_the_methods'_highest_and_lowest_ionisation_energies": [1.9e-13, 2e-13]}}, "on_G₀W₀'s_levels": {"G₀W₀_levels_[binding_eV,kinetic_eV,electrons,make-up]": [[9.7, 25.5, 2, "66% Br 4p, 20% P 3p"], [9.8, 18.8, 2, "100% Br 4p"], [10.1, 21.4, 4, "99% Br 4p"], [10.3, 20.4, 4, "99% Br 4p"], [11.6, 20.4, 6, "70% Br 4p"], [13.4, 29.7, 4, "61% C 2p"], [14.6, 21.6, 2, "38% Br 4p, 25% Ga 4s"], [14.9, 28.4, 2, "60% C 2p, 38% H 1s"], [15.5, 26.8, 4, "60% C 2p, 35% H 1s"], [16.1, 24.5, 4, "58% C 2p, 28% H 1s"], [16.6, 21.8, 2, "46% C 2p, 22% H 1s"], [19.2, 25.4, 2, "33% C 2p, 24% P 3s"], [23.0, 47.1, 4, "74% Br 4s"], [23.5, 39.3, 2, "76% Br 4s"], [23.7, 36.1, 4, "49% C 2s, 33% H 1s"], [25.9, 138.1, 2, "35% Ga 3d, 23% C 2s"], [26.4, 209.2, 2, "58% Ga 3d"], [26.4, 353.4, 4, "100% Ga 3d"], [26.5, 317.4, 4, "91% Ga 3d"], [106.1, 165.6, 6, "100% Ga 3p", "DFT's"], [156.9, 87.9, 2, "99% Ga 3s", "DFT's"], [280.7, 435.5, 6, "99% C 1s", "DFT's"]], "BEB_cross_section_Å²": {"10 eV": 0.0743, "12 eV": 2.09, "15 eV": 6.15, "20 eV": 13.0, "30 eV": 21.8, "50 eV": 28.0, "70 eV": 28.6, "100 eV": 27.1, "200 eV": 20.8, "500 eV": 12.1, "1000 eV": 7.34}, "its_peak": {"eV": 64, "Å²": 28.7}, "BEB_rate_coefficient_for_Maxwellian_electrons_m³_per_s": {"kT = 2 eV": 1e-15, "kT = 3 eV": 7.9e-15, "kT = 5 eV": 4.8e-14, "kT = 10 eV": 2.3e-13}, "agreement": "Its first level, at 9.70 eV, is 1% above ωB97M-V's vertical ionisation energy without its spin–orbit shift. Its peak is 11% above that on Hartree–Fock's levels, and its rate at kT = 3 eV is 30% above theirs."}, "in_ωB97M-V": {"dipole_moment_D": 7.96, "mean_polarisability_Å³": 23.4}, "atoms_in_ωB97X-D3(BJ)_Å": "Ga 0.000 0.000 0.000; Br 1.541 0.757 -1.546; Br -1.808 -1.138 -0.880; Br -0.498 1.478 1.705; C 0.185 -2.467 2.410; P 1.185 -1.701 1.119; C 1.696 -3.009 -0.013; C 2.677 -1.057 1.905; H 0.742 -3.259 2.932; H -0.120 -1.690 3.127; H -0.721 -2.888 1.950; H 0.800 -3.434 -0.488; H 2.328 -2.569 -0.798; H 2.251 -3.800 0.513; H 3.315 -0.605 1.132; H 2.387 -0.272 2.619; H 3.229 -1.852 2.428", "run_times": ["ωB97X-D3(BJ) relaxations of a neutral species, with its vibrations, and its single points in four functionals and with spin–orbit coupling, and its ions at that structure, its Hartree–Fock orbitals and its dipole in small fields, in PySCF (17 atoms): 1,901 s on 8 vCPUs (Intel Xeon).", "ωB97X-D3(BJ) single points of a neutral and its cation, with the neutral's Hartree–Fock orbitals and G0W0 levels, in PySCF (17 atoms): 731 s on 8 vCPUs (AMD EPYC)."]}